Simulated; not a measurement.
{"formula": "DyCo2B2", "space_group": "I4/mmm", "property": "Raman spectrum", "method": {"name": "harmonic modes at Γ, from force constants by perturbation theory in r²SCAN", "program": "Our DFT code, with our own scripts for the modes and their symmetries", "known_error": "In our tests on 8 metals, half of 23 measured Raman lines were met within 2.1%, but three were 13 to 15% off."}, "notes": ["Only a few kinds of bond are examined in naming a mode's motion, so it may also stretch others.", "The lines' areas aren't calculated.", "The k-points can move a metal's low modes far: in our tests a denser mesh raised one by half in one metal, and made a large imaginary one real in another.", "Our tests of these vibrations against measurement had no crystal with a partly filled 4f shell in the core.", "The remaining notes are on the crystal's structure and ground state.", "Dy is calculated as trivalent, with its 4f electrons held in the core, so their moment and levels are left out. Its PAW file is pslibrary's, regenerated with an added f projector that was set by agreement with VASP."], "caution": "Some of these results are doubtful; see the notes after them.", "values": {"lines_allowed_by_symmetry": 4, "strongest_line_cm-1": null, "strongest_line_percent_of_area": null, "strongest_line_efficiency_1e-9_per_cm_per_sr": null, "total_efficiency_1e-9_per_cm_per_sr": null, "lines": [{"frequency_cm-1": 248, "symmetry": "B1g", "kinetic_energy_and_motion": "Co 100%"}, {"frequency_cm-1": 343, "symmetry": "Eg", "kinetic_energy_and_motion": "Co 90%"}, {"frequency_cm-1": 500, "symmetry": "A1g", "kinetic_energy_and_motion": "B 100%"}, {"frequency_cm-1": 609, "symmetry": "Eg", "kinetic_energy_and_motion": "B 90%; stretches Co–B"}], "optical_modes_by_where_symmetry_allows_them": {"Raman": "A1g + B1g + 2Eg", "infrared": "2A2u + 2Eu"}}, "structure": {"cell": {"a": 3.529, "c": 9.35}, "sites": [["Dy", "2a", 0, 0, 0], ["Co", "4d", 0, 0.5, 0.25], ["B", "4e", 0, 0, 0.3464]], "relaxed_in": "r²SCAN", "starting_structure": "a calculated one from the Materials Project"}, "ground_state": {"method": "r²SCAN", "program": "our DFT code", "energy_above_hull_meV_per_atom": 0, "magnetic_order_without_4f_moments": "none"}, "notes_on_the_results": {"notes": ["In r²SCAN the crystal has no gap, so any laser would be in resonance.", "A separate calculation of its harmonic spectrum, by frozen waves, found no imaginary mode at its own wavevectors.", "The remaining notes are on the crystal's structure and ground state.", "Learned potentials relaxed some other structures of this formula and put them higher, and DFT didn't calculate them, so one may still be lower."]}, "run_times": {"this_property": ["Our DFT code, r²SCAN DFPT Γ-point phonons with their ground state (5 atoms, 1,600 k-points): 85 s on 16 vCPUs (Intel Xeon)."]}}